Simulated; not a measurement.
{"formula": "Ca2Sn", "space_group": "Pnma", "property": "point defect", "of": {"defect": "La on Ca's site", "site": ["Ca", "4c", 0.0216, 0.25, 0.1839]}, "method": {"name": "r²SCAN supercell at one k-point, searched from several starting structures in PBEsol, corrected for its size, and set against HSE06's band edges", "program": "VASP 6.6.1, with our DFT code for the band edges and the permittivity, and pydefect 0.10.1 for the correction"}, "notes": ["Only the nearest neighbours are listed, so longer bonds may be left out."], "caution": "Some of these results are doubtful; see the notes after them.", "structure": {"cell": {"a": 7.926, "b": 5.067, "c": 9.532}, "sites": [["Ca", "4c", 0.0216, 0.25, 0.1839], ["Ca", "4c", 0.1574, 0.25, 0.5715], ["Sn", "4c", 0.2508, 0.25, 0.8921]], "relaxed_in": "r²SCAN", "starting_structure": "a calculated one from the Materials Project"}, "values": {"host_band_gap_eV": 0.39, "stable_charges": [1, 0], "further_charges_may_be_stable": true, "transition_levels": [{"charges": "+1/0", "above_valence_band_eV": null, "below_conduction_band_eV": null}], "formation_energy_with_fermi_level_at_valence_band_top_eV": {"+1": -0.06, "0": null}, "formation_energy_with_fermi_level_in_mid_gap_eV": 0.13, "growth_for_these_energies": {"favours_the_defect": "most", "chemical_potentials_from_elements_at_0_K_eV": {"La": 0.0, "Ca": 0.0}, "in_equilibrium_with": ["solid CaLaSn (structure by analogy)"]}, "unpaired_electrons": {"+1": 0, "0": 1}}, "ground_state": {"method": "r²SCAN", "program": "our DFT code", "energy_above_hull_meV_per_atom": 0, "magnetic_order": "none"}, "notes_on_the_results": {"notes": ["Charges from +1 to −1 were calculated, in a supercell of 48 atoms whose images lie 12.4 Å apart. There, at one mean-value k-point, away from Γ, VASP relaxed eleven defect structures with PBEsol, and then, with r²SCAN, the best at each charge that the defect held. A relaxation stops, often at its first step in the second functional, once it is predicted to gain under 4 meV more in the first or 8 meV in the second, and that gain is counted. One that runs out of steps may have up to 50 meV left. The size correction (after Kumagai and Oba) uses a static permittivity of 22 to 26 by axis, from our DFT code's perturbation theory with r²SCAN. That functional gives this crystal a direct gap of only 0.31 eV, so the permittivity is a rough one, from a coarse k-mesh that avoids the points of high symmetry. Of two sites it is on the one that is lowest at a charge of +1, by 0.12 eV in PBEsol. Its other charges were started only there, and on another site its levels may differ.", "Aligned by the mean electrostatic potential, HSE06's valence-band top lies 0.03 eV below r²SCAN's, and its conduction-band bottom 0.04 eV above r²SCAN's, whose gap is 0.32 eV with the supercell's settings. These values leave out spin–orbit coupling, which hardly changes the ground state's gap. Unless it is said below, a deep level stays put while those edges move, so its depth changes by that edge's shift.", "At a charge of +1, it has 5 Sn at 3.27 to 3.63 Å and 6 Ca at 3.74 to 3.87 Å, where Ca had 5 Sn at 3.32 to 3.69 Å and 6 Ca at 3.72 to 3.85 Å. At a charge of 0, with one unpaired electron and 38% of the atoms' spin on one La, it has 5 Sn at 3.35 to 3.59 Å and 6 Ca at 3.71 to 3.90 Å, where Ca had 5 Sn at 3.32 to 3.69 Å and 6 Ca at 3.72 to 3.85 Å.", "Where La has a partly filled d or f shell, its levels are less sure, since r²SCAN misplaces such a shell. At a charge of −1 the extra electrons spread widely from each of the search's usual starting structures that settled in PBEsol, whose conduction band lies too low. So four distorted starting structures were relaxed again at a k-point where that band lies 0.32 eV higher. None gave a settled structure with those electrons localised in the gap. A DX centre isn't ruled out.", "At a charge of 0 the electron settles on La, whose empty 4f levels r²SCAN puts too low, so that charge's energy and levels aren't settled.", "These numbers aren't settled, and are only for information. With the Fermi level at the valence-band top, the formation energy came out at 0.32 eV at a charge of 0. Counted from the valence-band top, the runs put the level (+1/0) at 0.38 eV.", "With the Fermi level less than 0.06 eV above the valence-band top its energy is below zero, so it would form until it had pushed the Fermi level back.", "The remaining notes are on the crystal's structure and ground state.", "In r²SCAN, a gap as narrow as this crystal's is often half the real one, or less."], "on_the_method": {"known_error": "Twenty donors' levels were 0.15 eV from measured ones on average, but the seven deeper than 0.1 eV were 0.4 off and the worst 1.4; formation energies were 0.5 eV off for Schottky and Frenkel pairs, nearly all in halides, and a like calculation of neutral oxygen vacancies was 0.8 eV off."}}, "run_times": {"this_property": ["Our DFT code, r²SCAN single point (12 atoms, 45 k-points): 11 s on 4 vCPUs (AMD EPYC).", "Our DFT code, HSE06 single point with band energies (12 atoms, 54 k-points, bands at 3 k-points): 4.5 min on 16 vCPUs (AMD EPYC).", "Our DFT code, r²SCAN single point with band energies (12 atoms, 54 k-points, bands at 4 k-points): 12 s on 4 vCPUs (AMD EPYC).", "Our DFT code, r²SCAN DFPT permittivity and Born charges with their ground state (12 atoms, 45 k-points): 3.5 min on 16 vCPUs (AMD EPYC).", "Our DFT code, r²SCAN DFPT Γ-point phonons with their ground state (12 atoms, 45 k-points): 17 min on 16 vCPUs (AMD EPYC).", "pydefect, finite-size charge corrections, 10 runs: 2 s each on 4 vCPUs (AMD EPYC), summing to 20 s.", "Its runs, timed or not, include those on the perfect crystal, and any on an element, but not those behind its hull of competing phases."]}}